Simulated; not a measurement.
{"formula": "Sr3LaCo2O8", "space_group": "Cm", "property": "relaxed structure and formation energy", "method": {"name": "r²SCAN+U (U = 2.3 eV on Co)", "program": "dft", "known_error": "On oxides and halides with a U in our tests, it missed measured formation enthalpies by 0.03 eV per atom and volumes by 1% on average. Its competing phases and elements may have used any of our builds. Put on one zero, their energies agreed within 0.13 meV per atom in nine of ten, but about one magnetic run in fifty ended in another state."}, "notes": ["A learned potential took the relaxation's first steps, and DFT finished it. No distortion of lower symmetry was looked for, except any that an order of spins or orbitals brings, so the crystal may be unstable against one.", "The hull is built from a list of measured and predicted phases of these elements, in the same method. Most of those were relaxed by a learned potential and then loosely by DFT, which in a few left the potential's cell as it was.", "The energies of the metals with a U, and of O₂, F₂ and Cl₂, each have a shift that is fitted to measured formation enthalpies.", "A label such as Sr1 counts that element's sites, in the structure's order.", "The crystal's structure is within 0.1 Å of space group Amm2.", "The formation energy is relative to fcc Sr (ferromagnetic in r²SCAN, unlike the real metal; the moments lower that metal by about 8 meV per Sr atom), double hcp La, Co's fitted energy and O₂'s fitted energy.", "Our list of phases has no other structure of this formula, so none was compared.", "Its gap is called direct or indirect in the zone of the magnetic cell, which is twice as large as the crystal's primitive cell and folds its bands.", "In our tests on oxides, the gap in r²SCAN with a U missed measured ones by 0.5 eV on average, and was about as often too wide as too narrow.", "r²SCAN+U can choose the wrong magnetic order, or give one to a crystal that really has none.", "With a U, an order of the d orbitals can distort a crystal far more than it really does."], "caution": "Some of these results are doubtful; see the notes after them.", "values": {"formation_energy_eV_per_atom": -2.511, "energy_above_hull_meV_per_atom": 0, "band_gap_eV": 0.79, "gap_is_direct": false, "least_direct_gap_eV": 1.02, "density_g_per_cm3": 5.92, "volume_Å3_per_atom": 12.99, "magnetic_order": "antiferromagnetic", "kind_of_order_is_decided_in_this_method": false, "net_moment_μB_per_formula_unit": 0.0, "dimensions_of_bonding": 3, "is_polar": true, "nearest_neighbours_Å": {"Co–O": 1.88, "La–O": 2.36, "Sr–O": 2.44}, "neighbours": {"Sr1, Sr2 and Sr3": "9 O at 2.44 to 2.73 Å", "La": "9 O at 2.36 to 2.72 Å", "Co1": "6 O (4 at 1.93, 1 at 2.05 and 1 at 2.12 Å) [CoO₆ octahedron]", "Co2": "6 O at 1.88 to 1.99 Å [CoO₆ octahedron]", "O1": "1 Co at 1.92 Å and 5 Sr at 2.53 to 2.71 Å", "O2 and O4": "1 Co at 1.99 to 2.05 Å, 3 Sr at 2.44 to 2.71 Å and 2 La at 2.67 to 2.72 Å", "O3": "1 Co at 2.12 Å, 1 La at 2.36 Å and 4 Sr (1 at 2.70, 1 at 2.72 and 2 at 2.73 Å)", "O5 and O6": "2 Co at 1.88 to 1.93 Å (176 to 177° apart), 1 La at 2.56 to 2.57 Å and 3 Sr at 2.61 to 2.63 Å"}, "shortest_distances_of_other_pairs_Å": {"Sr–Co": 3.19, "La–Co": 3.22, "Sr–Sr": 3.55, "Sr–La": 3.56, "Co–Co": 3.81}, "lowest_mixture_of_other_formulas": [{"formula": "Sr6Co5O15", "space_group": "R3", "share_of_atoms": 0.464, "formation_energy_eV_per_atom": -2.112, "structure_is_from": "the Materials Project"}, {"formula": "SrLaCoO4", "space_group": "C2/m", "share_of_atoms": 0.375, "formation_energy_eV_per_atom": -2.724, "structure_is_from": "our own calculations"}, {"formula": "SrO", "space_group": "Fm-3m", "share_of_atoms": 0.107, "formation_energy_eV_per_atom": -3.05, "structure_is_from": "the Materials Project"}, {"formula": "La2O2(O2)", "space_group": "C2/m", "share_of_atoms": 0.054, "formation_energy_eV_per_atom": -3.24, "structure_is_by_analogy": true}], "energy_above_that_mixture_meV_per_atom": -9}, "measured": ["Measured on La0.5Sr1.5CoO4 (alloy, K2NiF4 type, I4/mmm): saturation moment per atom 0.071 μB (0 K).", "Measured on La0.5Sr1.5CoO4 (alloy, K2NiF4 type, I4/mmm): saturation moment per atom 0.071 μB (extrapolated to 0 K, vibrating sample magnetometer)."], "structure": {"cell": {"a": 12.52, "b": 5.41, "c": 5.368, "beta": 90.03}, "sites": [["Sr", "2a", 0, 0, 0], ["Sr", "2a", 0.2135, 0, 0.4996], ["Sr", "2a", 0.4974, 0, 0.4985], ["La", "2a", 0.7159, 0, 0.9978], ["Co", "2a", 0.3586, 0, 0.9995], ["Co", "2a", 0.8585, 0, 0.4996], ["O", "2a", 0.0116, 0, 0.4974], ["O", "2a", 0.1946, 0, 0.9984], ["O", "2a", 0.5277, 0, 0], ["O", "2a", 0.6997, 0, 0.5016], ["O", "4b", 0.3541, 0.256, 0.2484], ["O", "4b", 0.3556, 0.2558, 0.7499]], "relaxed_in": "r²SCAN+U (U = 2.3 eV on Co)", "before_relaxation": {"source": "a calculated one from the Materials Project", "space_group": "Amm2", "cell": {"a": 5.379, "b": 5.43, "c": 12.669}, "sites": [["Sr", "2a", 0, 0, 0], ["Sr", "2a", 0, 0, 0.2867], ["Sr", "2b", 0.5, 0, 0.4984], ["La", "2b", 0.5, 0, 0.7849], ["Co", "2a", 0, 0, 0.6402], ["Co", "2b", 0.5, 0, 0.14], ["O", "2a", 0, 0, 0.4843], ["O", "2a", 0, 0, 0.8019], ["O", "2b", 0.5, 0, 0.3046], ["O", "2b", 0.5, 0, 0.9715], ["O", "8f", 0.2508, 0.2417, 0.6451]]}}, "notes_on_the_results": {"notes": ["The crystal's relaxation began in space group Amm2 with 14 atoms in the primitive cell, and didn't keep that symmetry.", "Through its 9 O, Sr1 shares faces with 4 Sr, 1 La and 4 Co, edges with 2 Sr and 2 La, and corners with 8 Sr and 1 Co. Through its 9 O, Sr2 shares faces with 1 Sr, 4 La and 4 Co, edges with 4 Sr, and corners with 8 Sr and 1 Co. Through its 9 O, Sr3 shares faces with 5 Sr and 4 Co, edges with 2 Sr and 2 La, and corners with 4 Sr, 4 La and 1 Co. Through its 9 O, La shares faces with 5 Sr and 4 Co, edges with 4 Sr, and corners with 4 Sr, 4 La and 1 Co. Through its 6 O, Co1 shares faces with 6 Sr and 2 La, and corners with 1 Sr, 1 La and 4 Co (Co–O–Co 176 to 177°). Through its 6 O, Co2 shares faces with 6 Sr and 2 La, and corners with 2 Sr and 4 Co (Co–O–Co 176 to 177°).", "Occupations of the d shells' natural orbitals, out of 1 for each spin, with U = 2.3 eV on Co: Co2, majority 1.00 × 3, 0.66, 0.64 and minority 0.99, 0.98, 0.35, 0.28, 0.18; Co1, majority 1.00 × 3, 0.97, 0.95 and minority 0.99, 0.35, 0.31, 0.18 × 2.", "The electrons with a U may settle in several states, and this is the lowest that a search found in this cell. The orbitals with a U have less symmetry than the starting structure, and the atoms were free to follow."]}, "run_times": {"relaxation_and_ground_state": ["The learned potential PET-OMat, first guess at the structure, which DFT may not use (14 atoms): 11 s on 4 vCPUs (Intel Xeon).", "r²SCAN+U single point, 22 runs: from 19 s to 2.7 min (both of those: 14 atoms, 75 k-points, spin-polarised) on 4 vCPUs, summing to 20 min.", "r²SCAN+U single point (14 atoms, 48 k-points, spin-polarised): 5 s on one H100 GPU.", "r²SCAN+U single point, 25 runs (spin-polarised): from 16 s (14 atoms, 144 k-points, light settings) to 2.3 min (28 atoms, 120 k-points) on 16 vCPUs (AMD EPYC), summing to 17 min.", "r²SCAN+U search for the lowest filling of the orbitals, 5 runs (spin-polarised, light settings): from 49 s (28 atoms, 8 k-points) to 8.5 min (14 atoms, 18 k-points) on 4 vCPUs, summing to 18 min.", "r²SCAN+U relaxation, 2 runs (14 atoms, spin-polarised): 1.9 min (200 k-points, 7 steps) and 2.1 min (120 k-points, 6 steps) on 4 vCPUs.", "r²SCAN+U relaxation, 2 runs (14 atoms, spin-polarised): 4 s (200 k-points, 2 steps) and 6 s (120 k-points, 6 steps) on one H100 GPU.", "r²SCAN+U relaxation, 5 runs (spin-polarised): from 23 s (14 atoms, 120 k-points, 2 steps) to 4.8 min (28 atoms, 60 k-points, 8 steps) on 16 vCPUs (AMD EPYC), summing to 8.7 min.", "r²SCAN+U single point with band energies, 3 runs (28 atoms, 100 k-points, spin-polarised): from 71 s (bands at 51 k-points) to 2.2 min (bands at 125 k-points) on 16 vCPUs (AMD EPYC), summing to 4.6 min.", "Together these used 11 vCPU-hours and 15 s of an H100."]}}